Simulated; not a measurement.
{"formula": "BaGaIrO6", "space_group": "P312", "property": "a calculation that gave no result", "of": {"calculation": "the phonons' Boltzmann equation", "settings": {"functional": "r2SCAN", "temperature": 300, "grain": 100}}, "method": {"name": "the phonons' Boltzmann equation, for the crystal as relaxed in r²SCAN", "program": "dft"}, "notes": ["The remaining notes are on the crystal's structure and ground state.", "With spin–orbit coupling a gap in r²SCAN is usually too narrow, so it needn't be nearer the real one than the gap without.", "The magnetic orders were compared without spin–orbit coupling, which is strong on Ir, and can change which is lowest.", "r²SCAN can choose the wrong magnetic order, or give one to a crystal that really has none."], "caution": "The crystal's structure or ground state is in some doubt; see the notes after the results.", "structure": {"cell": {"a": 5.2, "c": 5.69}, "sites": [["Ba", "1a", 0, 0, 0], ["Ga", "1d", "1/3", "2/3", 0.5], ["Ir", "1f", "2/3", "1/3", 0.5], ["O", "6l", 0.3986, 0.0117, 0.6914]], "relaxed_in": "r²SCAN", "starting_structure": "a calculated one from the Alexandria database"}, "ground_state": {"method": "r²SCAN", "program": "dft", "energy_above_hull_meV_per_atom": 83, "magnetic_order": "antiferromagnetic", "kind_of_order_is_decided_in_this_method": false}, "notes_on_the_results": {"notes": ["The conductivity isn't settled, since in 1 of the first 2 pairs of displaced supercells the electrons settled with other magnetic moments than the crystal's at rest.", "The remaining notes are on the crystal's structure and ground state.", "The magnetic order is undecided, since the states that were compared may fill their orbitals differently.", "In its magnetic order, a distortion strains the crystal by up to 2.9% and shifts atoms by up to 0.10 Å, which is averaged out in the structure that is given.", "The ground state's band edges weren't searched for again with spin–orbit coupling, so its gap with that may be too wide.", "Without a U, the gap in r²SCAN of a compound with moments on an open d shell can be several times too narrow."]}, "run_times": {"this_calculation": ["Drawing of randomly displaced supercells: 3 s on 4 vCPUs (Intel Xeon).", "r²SCAN single point, 4 runs (spin-polarised): from 5.9 min (108 atoms, 18 k-points) to 11 min (180 atoms, 12 k-points) on 16 vCPUs (Intel Xeon), summing to 34 min.", "Together these used 9.1 vCPU-hours."]}}